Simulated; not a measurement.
{"formula": "PbAl2I2Br6", "space_group": "C2/m", "property": "band gap under pressure", "method": {"name": "r²SCAN+rVV10, from cells of slightly less and more volume with the shape and atoms relaxed, at 0 K", "program": "dft", "known_error": "In our tests of r²SCAN on nine mostly stiff crystals without moments, the gap's dE/d ln V was on average 1.0 eV from the measured one and its dE/dP 7 meV per GPa, though a soft crystal's error per GPa can be many times that."}, "notes": ["Its molecules, chains or layers are only weakly bound to one another, so the modulus, and any slope per GPa, is rough.", "The slopes leave out spin–orbit coupling, which can change them.", "The remaining notes are on the crystal's structure and ground state.", "Without spin–orbit coupling, the gap in r²SCAN+rVV10 of a halide of Tl or Pb is typically about 10% too narrow.", "With spin–orbit coupling a gap in r²SCAN+rVV10 is usually too narrow, so it needn't be nearer the real one than the gap without."], "caution": "Some of these results are doubtful; see the notes after them.", "structure": {"cell": {"a": 13.614, "b": 8.809, "c": 6.641, "beta": 96.98}, "sites": [["Pb", "2a", 0, 0, 0], ["Al", "4i", 0.1957, 0, 0.6346], ["I", "4i", 0.3736, 0, 0.7815], ["Br", "4i", 0.1918, 0, 0.2822], ["Br", "8j", 0.1072, 0.209, 0.7326]], "relaxed_in": "r²SCAN+rVV10", "starting_structure": "a calculated one, made by putting other elements into a structure from the Materials Project or the Crystallography Open Database and relaxing it with the learned potential PET-OMat"}, "values": {"gap_slope_with_pressure_meV_per_GPa": -111, "gap_slope_with_log_volume_eV": 1.03, "least_direct_gap_slope_with_log_volume_eV": 0.37, "hydrostatic_bulk_modulus_GPa": 9.3}, "ground_state": {"method": "r²SCAN+rVV10", "program": "dft", "energy_above_hull_meV_per_atom": 30, "band_gap_eV": 3.36, "band_gap_with_spin_orbit_eV": 2.57, "magnetic_order": "none"}, "notes_on_the_results": {"notes": ["With 2% less and more volume (steps of 0.02 in ln V), and the shape and atoms relaxed, the pressure changes by +0.20 and −0.17 GPa, which is a bulk modulus of 9.3 GPa. Each 1% of volume changes a by 0.00%, b by 0.90% and c by 0.09%, and the angles too.", "The r²SCAN+rVV10 gap changes by −24 meV when squeezed and by +17 meV when stretched, so dE/d ln V is 1.03 eV and dE/dP is −110.7 meV per GPa.", "The least direct gap changes by −9 meV when squeezed and by +6 meV when stretched, so its dE/d ln V is 0.37 eV and its dE/dP is −40.1 meV per GPa.", "A slope of under 1 eV in the volume is within the method's error, so even its sign is unsure."]}, "run_times": {"this_property": ["r²SCAN+rVV10 relaxation in a fixed cell, 7 runs (11 atoms, 105 k-points): from 9 s (1 step) to 34 s (5 steps) on 16 vCPUs (Intel Xeon), summing to 2.3 min.", "r²SCAN+rVV10 single point with band energies, 3 runs (11 atoms, 24 k-points, bands at 47 k-points): 6 to 15 s each on 16 vCPUs (Intel Xeon), summing to 30 s.", "Together these used 45 vCPU-minutes."]}}